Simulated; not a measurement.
{"material": "amorphous Al₀.₉Ta₀.₁O₁.₆ on 4H-SiC", "family": "amorphous insulators on GaN and silicon carbide", "design": {"channel": "4H-SiC", "host": "Al", "guest": "Ta", "share": 0.1, "nitrogen": 0}, "what": "one periodic stack of amorphous Al₀.₉Ta₀.₁O₁.₆ and 4H-SiC(0001), with two interfaces", "formula": "Al38Ta4C120H24O79Si120", "method": "Quenched from the melt with the learned potential PET-MAD, and partly relaxed in r²SCAN with the channel's inner planes held. The barriers use this stack's line-up, HSE06 edges for the channel, and dielectric-dependent PBE0 edges for the vibrating glass. The channel is two mirrored halves, whose backs are capped with hydrogen and face each other across a gap.", "check_against_measurements": {"summary": "Barriers for holes were compared with 18 photoemission values from three groups, mostly of simple oxides on GaN. A change of insulator within one group's values was 0.63 eV off, against 1.03 eV for predicting no change, but among the metal oxides alone it was hardly better than predicting no change. Barriers for electrons failed the same check (1.6 eV off, no better than no change), and oxynitrides, the interface's own dipole and the other properties are unchecked.", "properties": {"barrier for holes": {"bar": "missed, with an error in a change of 0.63 eV, where 0.5 was allowed and predicting no change gives 1.03", "least_change_taken_as_resolved": "0.65 eV"}}, "failed": {"barrier for electrons": "an error in a change of 1.63 eV, against a bar of 0.50 and 1.60 for predicting no change"}}, "known_limit": "Against 12 measured cases on GaN and SiC, ten of this method's conduction edges were within about 0.8 eV, as often high as low. MgO's was about 3 eV too low, and that of an oxide of Al and Ti 1.5 eV too high. So a change in the barrier for electrons between insulators was no better than predicting none.", "caveats": ["By our own rule, a cell is partly crystallised if its cations' strongest Bragg peak is over half a perfect crystal's. Glassy ones have 0.15 to 0.4 of it, and some lie between.", "The hybrid's gaps of these glasses can miss those of real films by about 2 eV either way. Silica's is 9.9 eV against a measured 8.9 (Afanas'ev and Stesmans, 2000), and MgO's barriers on GaN are 2.3 eV for holes and 0.1 for electrons, against a measured 1.2 and 2.8 (Supardan and colleagues, 2019)."], "against_photoemission": "This very pair wasn't compared. In the check's Al₂O₃ on 4H-SiC, the insulator's conduction edge over the channel's valence edge is 0.82 eV below one group's measured value, and the barrier for holes is 0.71 eV above one group's measured value. This design may miss by another amount.", "quench_ps": 13.8, "partly_crystallised": false, "strongest_bragg_peak_of_the_cations": 0.298, "barriers_ev": {"electrons": 1.284, "holes": 2.731}, "r2scan_gap_at_one_k_point_ev": 2.54, "largest_force_left_ev_angstrom": 0.062, "structure_from_learned_potential": {"lattice_angstrom": [[9.228, 5.328, 0.0], [-9.228, 5.328, 0.0], [0.0, 0.0, 44.537]], "sites_fractional": [["Si", 0.0064, 0.5027, 0.614], ["Si", 0.1708, 0.8383, 0.6139], ["Si", 0.9988, 0.001, 0.615], ["Si", 0.1648, 0.33, 0.616], ["Si", 0.3304, 0.6643, 0.6145], ["Si", 0.3413, 0.17, 0.6162], ["Si", 0.5023, 0.5068, 0.6176], ["Si", 0.6622, 0.8365, 0.6165], ["Si", 0.4982, 0.9997, 0.6137], ["Si", 0.6728, 0.3395, 0.6162], ["Si", 0.8371, 0.6671, 0.614], ["Si", 0.835, 0.1685, 0.6147], ["C", 0.1686, 0.6695, 0.6005], ["C", 0.3359, 0.0033, 0.6001], ["C", 0.1692, 0.1664, 0.6025], ["C", 0.332, 0.4978, 0.6016], ["C", 0.4973, 0.832, 0.6007], ["C", 0.5052, 0.3403, 0.6026], ["C", 0.67, 0.6718, 0.6026], ["C", 0.8317, 0.0004, 0.6015], ["C", 0.6678, 0.1689, 0.6017], ["C", 0.8384, 0.5023, 0.6006], ["C", 0.0008, 0.8356, 0.6006], ["C", 0.0012, 0.3335, 0.6009], ["Si", 0.1671, 0.6672, 0.5583], ["Si", 0.3337, 0.0006, 0.5583], ["Si", 0.1674, 0.1668, 0.5593], ["Si", 0.333, 0.499, 0.5592], ["Si", 0.4993, 0.8328, 0.5585], ["Si", 0.5009, 0.335, 0.5596], ["Si", 0.667, 0.6676, 0.5594], ["Si", 0.8326, 0.9995, 0.5589], ["Si", 0.6669, 0.1674, 0.5589], ["Si", 0.834, 0.5002, 0.5584], ["Si", 0.9998, 0.8338, 0.5584], ["Si", 0.0001, 0.3332, 0.5586], ["C", 0.1667, 0.5, 0.5448], ["C", 0.3333, 0.8333, 0.5448], ["C", 0.1667, 1.0, 0.5448], ["C", 0.3333, 0.3333, 0.5448], ["C", 0.5, 0.6667, 0.5448], ["C", 0.5, 0.1667, 0.5448], ["C", 0.6667, 0.5, 0.5448], ["C", 0.8333, 0.8333, 0.5448], ["C", 0.6667, 1.0, 0.5448], ["C", 0.8333, 0.3333, 0.5448], ["C", 0.0, 0.6667, 0.5448], ["C", 0.0, 0.1667, 0.5448], ["Si", 0.1667, 0.5, 0.5022], ["Si", 0.3333, 0.8333, 0.5022], ["Si", 0.1667, 1.0, 0.5022], ["Si", 0.3333, 0.3333, 0.5022], ["Si", 0.5, 0.6667, 0.5022], ["Si", 0.5, 0.1667, 0.5022], ["Si", 0.6667, 0.5, 0.5022], ["Si", 0.8333, 0.8333, 0.5022], ["Si", 0.6667, 1.0, 0.5022], ["Si", 0.8333, 0.3333, 0.5022], ["Si", 0.0, 0.6667, 0.5022], ["Si", 0.0, 0.1667, 0.5022], ["C", 0.1667, 0.6667, 0.4881], ["C", 0.3333, 0.0, 0.4881], ["C", 0.1667, 0.1667, 0.4881], ["C", 0.3333, 0.5, 0.4881], ["C", 0.5, 0.8333, 0.4881], ["C", 0.5, 0.3333, 0.4881], ["C", 0.6667, 0.6667, 0.4881], ["C", 0.8333, 0.0, 0.4881], ["C", 0.6667, 0.1667, 0.4881], ["C", 0.8333, 0.5, 0.4881], ["C", 0.0, 0.8333, 0.4881], ["C", 0.0, 0.3333, 0.4881], ["Si", 0.1667, 0.6667, 0.4457], ["Si", 0.3333, 0.0, 0.4457], ["Si", 0.1667, 0.1667, 0.4457], ["Si", 0.3333, 0.5, 0.4457], ["Si", 0.5, 0.8333, 0.4457], ["Si", 0.5, 0.3333, 0.4457], ["Si", 0.6667, 0.6667, 0.4457], ["Si", 0.8333, 0.0, 0.4457], ["Si", 0.6667, 0.1667, 0.4457], ["Si", 0.8333, 0.5, 0.4457], ["Si", 0.0, 0.8333, 0.4457], ["Si", 0.0, 0.3333, 0.4457], ["C", 1.0, 0.5, 0.4317], ["C", 0.1667, 0.8333, 0.4317], ["C", 0.0, 0.0, 0.4317], ["C", 0.1667, 0.3333, 0.4317], ["C", 0.3333, 0.6667, 0.4317], ["C", 0.3333, 0.1667, 0.4317], ["C", 0.5, 0.5, 0.4317], ["C", 0.6667, 0.8333, 0.4317], ["C", 0.5, 1.0, 0.4317], ["C", 0.6667, 0.3333, 0.4317], ["C", 0.8333, 0.6667, 0.4317], ["C", 0.8333, 0.1667, 0.4317], ["Si", 1.0, 0.5, 0.3892], ["Si", 0.1667, 0.8333, 0.3892], ["Si", 0.0, 0.0, 0.3892], ["Si", 0.1667, 0.3333, 0.3892], ["Si", 0.3333, 0.6667, 0.3892], ["Si", 0.3333, 0.1667, 0.3892], ["Si", 0.5, 0.5, 0.3892], ["Si", 0.6667, 0.8333, 0.3892], ["Si", 0.5, 1.0, 0.3892], ["Si", 0.6667, 0.3333, 0.3892], ["Si", 0.8333, 0.6667, 0.3892], ["Si", 0.8333, 0.1667, 0.3892], ["C", 0.1667, 0.6667, 0.375], ["C", 0.3333, 0.0, 0.375], ["C", 0.1667, 0.1667, 0.375], ["C", 0.3333, 0.5, 0.375], ["C", 0.5, 0.8333, 0.375], ["C", 0.5, 0.3333, 0.375], ["C", 0.6667, 0.6667, 0.375], ["C", 0.8333, 0.0, 0.375], ["C", 0.6667, 0.1667, 0.375], ["C", 0.8333, 0.5, 0.375], ["C", 0.0, 0.8333, 0.375], ["C", 0.0, 0.3333, 0.375], ["H", 0.1667, 0.6667, 0.351], ["H", 0.3333, 0.0, 0.351], ["H", 0.1667, 0.1667, 0.351], ["H", 0.3333, 0.5, 0.351], ["H", 0.5, 0.8333, 0.351], ["H", 0.5, 0.3333, 0.351], ["H", 0.6667, 0.6667, 0.351], ["H", 0.8333, 0.0, 0.351], ["H", 0.6667, 0.1667, 0.351], ["H", 0.8333, 0.5, 0.351], ["H", 0.0, 0.8333, 0.351], ["H", 0.0, 0.3333, 0.351], ["Si", 0.002, 0.5048, 0.9987], ["Si", 0.1654, 0.8354, 0.0004], ["Si", 0.9935, 0.0066, 0.0001], ["Si", 0.1642, 0.3349, 0.0011], ["Si", 0.3415, 0.6711, 1.0], ["Si", 0.3235, 0.1601, 0.9998], ["Si", 0.4954, 0.497, 0.0004], ["Si", 0.6678, 0.836, 0.0012], ["Si", 0.4987, 0.0072, 0.9992], ["Si", 0.6656, 0.3422, 0.998], ["Si", 0.8342, 0.667, 0.9982], ["Si", 0.8264, 0.1678, 0.9991], ["C", 0.1705, 0.6695, 0.0134], ["C", 0.3306, 0.0, 0.0145], ["C", 0.1623, 0.1679, 0.0147], ["C", 0.3317, 0.5004, 0.0146], ["C", 0.5023, 0.8398, 0.0139], ["C", 0.4936, 0.3303, 0.0133], ["C", 0.6652, 0.6649, 0.013], ["C", 0.8295, 0.0029, 0.0151], ["C", 0.6645, 0.1736, 0.0132], ["C", 0.8349, 0.5041, 0.0137], ["C", 0.9965, 0.8368, 0.0127], ["C", 0.9969, 0.3347, 0.0129], ["Si", 0.1675, 0.6671, 0.0561], ["Si", 0.3331, 1.0, 0.0566], ["Si", 0.166, 0.1668, 0.0568], ["Si", 0.3331, 0.4998, 0.0568], ["Si", 0.5003, 0.8349, 0.0564], ["Si", 0.4989, 0.3324, 0.0561], ["Si", 0.6668, 0.6659, 0.0562], ["Si", 0.8327, 0.0007, 0.0569], ["Si", 0.6664, 0.1683, 0.0559], ["Si", 0.8337, 0.5006, 0.056], ["Si", 0.9989, 0.8336, 0.056], ["Si", 0.999, 0.3335, 0.056], ["C", 0.1667, 0.5, 0.0705], ["C", 0.3333, 0.8333, 0.0705], ["C", 0.1667, 1.0, 0.0705], ["C", 0.3333, 0.3333, 0.0705], ["C", 0.5, 0.6667, 0.0705], ["C", 0.5, 0.1667, 0.0705], ["C", 0.6667, 0.5, 0.0705], ["C", 0.8333, 0.8333, 0.0705], ["C", 0.6667, 1.0, 0.0705], ["C", 0.8333, 0.3333, 0.0705], ["C", 0.0, 0.6667, 0.0705], ["C", 0.0, 0.1667, 0.0705], ["Si", 0.1667, 0.5, 0.1131], ["Si", 0.3333, 0.8333, 0.1131], ["Si", 0.1667, 1.0, 0.1131], ["Si", 0.3333, 0.3333, 0.1131], ["Si", 0.5, 0.6667, 0.1131], ["Si", 0.5, 0.1667, 0.1131], ["Si", 0.6667, 0.5, 0.1131], ["Si", 0.8333, 0.8333, 0.1131], ["Si", 0.6667, 1.0, 0.1131], ["Si", 0.8333, 0.3333, 0.1131], ["Si", 0.0, 0.6667, 0.1131], ["Si", 0.0, 0.1667, 0.1131], ["C", 0.1667, 0.6667, 0.1272], ["C", 0.3333, 0.0, 0.1272], ["C", 0.1667, 0.1667, 0.1272], ["C", 0.3333, 0.5, 0.1272], ["C", 0.5, 0.8333, 0.1272], ["C", 0.5, 0.3333, 0.1272], ["C", 0.6667, 0.6667, 0.1272], ["C", 0.8333, 0.0, 0.1272], ["C", 0.6667, 0.1667, 0.1272], ["C", 0.8333, 0.5, 0.1272], ["C", 0.0, 0.8333, 0.1272], ["C", 0.0, 0.3333, 0.1272], ["Si", 0.1667, 0.6667, 0.1696], ["Si", 0.3333, 0.0, 0.1696], ["Si", 0.1667, 0.1667, 0.1696], ["Si", 0.3333, 0.5, 0.1696], ["Si", 0.5, 0.8333, 0.1696], ["Si", 0.5, 0.3333, 0.1696], ["Si", 0.6667, 0.6667, 0.1696], ["Si", 0.8333, 0.0, 0.1696], ["Si", 0.6667, 0.1667, 0.1696], ["Si", 0.8333, 0.5, 0.1696], ["Si", 0.0, 0.8333, 0.1696], ["Si", 0.0, 0.3333, 0.1696], ["C", 1.0, 0.5, 0.1836], ["C", 0.1667, 0.8333, 0.1836], ["C", 0.0, 0.0, 0.1836], ["C", 0.1667, 0.3333, 0.1836], ["C", 0.3333, 0.6667, 0.1836], ["C", 0.3333, 0.1667, 0.1836], ["C", 0.5, 0.5, 0.1836], ["C", 0.6667, 0.8333, 0.1836], ["C", 0.5, 1.0, 0.1836], ["C", 0.6667, 0.3333, 0.1836], ["C", 0.8333, 0.6667, 0.1836], ["C", 0.8333, 0.1667, 0.1836], ["Si", 1.0, 0.5, 0.2261], ["Si", 0.1667, 0.8333, 0.2261], ["Si", 0.0, 0.0, 0.2261], ["Si", 0.1667, 0.3333, 0.2261], ["Si", 0.3333, 0.6667, 0.2261], ["Si", 0.3333, 0.1667, 0.2261], ["Si", 0.5, 0.5, 0.2261], ["Si", 0.6667, 0.8333, 0.2261], ["Si", 0.5, 1.0, 0.2261], ["Si", 0.6667, 0.3333, 0.2261], ["Si", 0.8333, 0.6667, 0.2261], ["Si", 0.8333, 0.1667, 0.2261], ["C", 0.1667, 0.6667, 0.2403], ["C", 0.3333, 0.0, 0.2403], ["C", 0.1667, 0.1667, 0.2403], ["C", 0.3333, 0.5, 0.2403], ["C", 0.5, 0.8333, 0.2403], ["C", 0.5, 0.3333, 0.2403], ["C", 0.6667, 0.6667, 0.2403], ["C", 0.8333, 0.0, 0.2403], ["C", 0.6667, 0.1667, 0.2403], ["C", 0.8333, 0.5, 0.2403], ["C", 0.0, 0.8333, 0.2403], ["C", 0.0, 0.3333, 0.2403], ["H", 0.1667, 0.6667, 0.2643], ["H", 0.3333, 0.0, 0.2643], ["H", 0.1667, 0.1667, 0.2643], ["H", 0.3333, 0.5, 0.2643], ["H", 0.5, 0.8333, 0.2643], ["H", 0.5, 0.3333, 0.2643], ["H", 0.6667, 0.6667, 0.2643], ["H", 0.8333, 0.0, 0.2643], ["H", 0.6667, 0.1667, 0.2643], ["H", 0.8333, 0.5, 0.2643], ["H", 0.0, 0.8333, 0.2643], ["H", 0.0, 0.3333, 0.2643], ["O", 0.3633, 0.6014, 0.9142], ["Al", 0.0086, 0.5745, 0.7946], ["O", 0.3322, 0.898, 0.7757], ["O", 0.8208, 0.4742, 0.7997], ["O", 0.3641, 0.1686, 0.6518], ["O", 0.7606, 0.692, 0.8123], ["Ta", 0.8178, 0.8061, 0.7771], ["O", 0.683, 0.8405, 0.9642], ["O", 0.9003, 0.0633, 0.9066], ["O", 0.4608, 0.0081, 0.8533], ["O", 0.549, 0.3809, 0.8066], ["O", 0.1618, 0.6281, 0.8672], ["Al", 0.4115, 0.2546, 0.901], ["Al", 0.8266, 0.1554, 0.8819], ["Al", 0.9764, 0.9533, 0.89], ["O", 0.5107, 0.8329, 0.811], ["O", 0.2963, 0.3077, 0.9191], ["O", 0.714, 0.2084, 0.9047], ["Al", 0.9685, 0.1642, 0.6831], ["Al", 0.156, 0.1648, 0.9436], ["O", 0.9078, 0.5293, 0.7066], ["Al", 0.635, 0.6984, 0.8775], ["O", 0.7039, 0.3619, 0.6523], ["Al", 0.564, 0.9164, 0.8448], ["O", 0.0818, 0.341, 0.7567], ["O", 0.893, 0.5505, 0.9065], ["Al", 0.4298, 0.6, 0.7326], ["Al", 0.4591, 0.8333, 0.7754], ["Al", 0.1657, 0.4751, 0.6749], ["O", 0.4385, 0.4477, 0.7471], ["Al", 0.6052, 0.1416, 0.7352], ["O", 0.6733, 0.3467, 0.8549], ["Al", 0.6986, 0.9132, 0.7321], ["O", 0.8154, 0.8295, 0.8687], ["O", 0.012, 0.522, 0.9625], ["O", 0.0638, 0.8807, 0.8658], ["O", 0.5651, 0.7473, 0.7096], ["O", 0.8896, 0.6233, 0.8504], ["O", 0.319, 0.6469, 0.6516], ["Al", 0.4262, 0.0876, 0.6774], ["O", 0.6209, 0.1717, 0.8054], ["O", 0.3164, 0.0454, 0.708], ["O", 0.319, 0.5423, 0.6995], ["O", 0.0305, 0.5775, 0.7547], ["Al", 0.5641, 0.0753, 0.9271], ["O", 0.3114, 0.3894, 0.8023], ["O", 0.7871, 0.0327, 0.7006], ["O", 0.8648, 0.6654, 0.6519], ["O", 0.3325, 0.1198, 0.8072], ["O", 0.6338, 0.6682, 0.9175], ["Al", 0.0979, 0.4533, 0.8495], ["Al", 0.2291, 0.9514, 0.9312], ["O", 0.1519, 0.8309, 0.9638], ["Al", 0.744, 0.3831, 0.8931], ["O", 0.2828, 0.1291, 0.9638], ["O", 0.3437, 0.6361, 0.7633], ["Al", 0.2172, 0.4698, 0.7828], ["Al", 0.9989, 0.6497, 0.9403], ["Ta", 0.1901, 0.9305, 0.7898], ["O", 0.4879, 0.0166, 0.9632], ["O", 0.1399, 0.3201, 0.653], ["Al", 0.9743, 0.6888, 0.7313], ["Al", 0.148, 0.0036, 0.7198], ["O", 0.6387, 0.7785, 0.7634], ["Al", 0.8013, 0.0074, 0.9423], ["O", 0.8369, 0.6573, 0.9598], ["Al", 0.3273, 0.6327, 0.878], ["O", 0.5074, 0.7605, 0.8692], ["Al", 0.7162, 0.513, 0.8311], ["Al", 0.8599, 0.5016, 0.669], ["O", 0.0164, 0.5053, 0.6516], ["Al", 0.6991, 0.318, 0.7807], ["Al", 0.4799, 0.6663, 0.6736], ["O", 0.5783, 0.9714, 0.7472], ["O", 0.8243, 0.6767, 0.7511], ["Ta", 0.4012, 0.302, 0.774], ["O", 0.9827, 0.0357, 0.9634], ["O", 0.8323, 0.1548, 0.652], ["O", 0.4922, 0.4957, 0.9623], ["O", 0.0156, 0.8285, 0.7026], ["O", 0.5953, 0.1283, 0.6961], ["O", 0.1184, 0.0225, 0.9171], ["O", 0.5931, 0.3937, 0.909], ["Al", 0.0503, 0.1647, 0.7479], ["O", 0.3782, 0.6632, 0.9644], ["O", 0.5743, 0.5462, 0.8531], ["Al", 0.3947, 0.4153, 0.8414], ["O", 0.2087, 0.1531, 0.7597], ["O", 0.8088, 0.151, 0.9628], ["O", 0.5001, 0.0007, 0.6509], ["O", 0.0128, 0.3459, 0.6992], ["O", 0.5083, 0.539, 0.6533], ["O", 0.955, 0.3245, 0.8686], ["Al", 0.665, 0.0307, 0.6725], ["Al", 0.5301, 0.7499, 0.9358], ["O", 0.177, 0.3334, 0.9635], ["O", 0.0942, 0.7506, 0.8088], ["O", 0.6312, 0.8439, 0.6534], ["O", 0.0922, 0.8784, 0.7521], ["O", 0.4035, 0.0844, 0.9135], ["O", 0.1014, 0.4872, 0.8096], ["O", 0.273, 0.47, 0.8564], ["O", 0.0744, 0.123, 0.7098], ["O", 0.8816, 0.9991, 0.7549], ["O", 0.6103, 0.9341, 0.9221], ["Al", 0.0106, 0.8405, 0.6647], ["O", 0.5348, 0.244, 0.7556], ["Al", 0.9194, 0.801, 0.8385], ["Al", 0.3278, 0.466, 0.9411], ["Al", 0.0358, 0.6932, 0.8785], ["O", 0.7374, 0.0406, 0.8534], ["O", 0.3861, 0.258, 0.8606], ["O", 0.1663, 0.8482, 0.6501], ["Ta", 0.5035, 0.1785, 0.8356], ["Al", 0.6542, 0.5193, 0.9406], ["O", 0.992, 0.9241, 0.8051], ["Al", 0.9598, 0.4084, 0.7325], ["O", 0.6629, 0.3727, 0.9626], ["O", 0.7845, 0.284, 0.7485], ["O", 0.9884, 0.9875, 0.6523], ["O", 0.1296, 0.7748, 0.913]]}, "structure_after_r2scan": {"lattice_angstrom": [[9.228, 5.328, 0.0], [-9.228, 5.328, 0.0], [0.0, 0.0, 44.537]], "sites_fractional": [["Si", 0.0054, 0.5002, 0.6143], ["Si", 0.1696, 0.8359, 0.6143], ["Si", 0.9978, 0.9992, 0.6153], ["Si", 0.1642, 0.3278, 0.6161], ["Si", 0.3296, 0.6621, 0.6149], ["Si", 0.3409, 0.1674, 0.6167], ["Si", 0.5007, 0.5035, 0.6176], ["Si", 0.661, 0.8335, 0.6166], ["Si", 0.4974, 0.9971, 0.6138], ["Si", 0.671, 0.3365, 0.6164], ["Si", 0.8353, 0.6642, 0.6142], ["Si", 0.8338, 0.1658, 0.615], ["C", 0.1677, 0.6675, 0.6009], ["C", 0.3347, 0.0006, 0.6003], ["C", 0.1686, 0.1643, 0.6028], ["C", 0.3311, 0.4958, 0.6017], ["C", 0.4965, 0.8299, 0.6008], ["C", 0.5038, 0.3377, 0.6026], ["C", 0.6688, 0.669, 0.6027], ["C", 0.831, 0.9983, 0.6017], ["C", 0.6668, 0.1667, 0.6019], ["C", 0.8371, 0.4998, 0.6008], ["C", 0.9994, 0.8334, 0.601], ["C", 0.0002, 0.3315, 0.6012], ["Si", 0.167, 0.6669, 0.5586], ["Si", 0.3336, 0.0002, 0.5585], ["Si", 0.1675, 0.1664, 0.5595], ["Si", 0.3328, 0.4986, 0.5592], ["Si", 0.4991, 0.8323, 0.5586], ["Si", 0.5007, 0.3345, 0.5597], ["Si", 0.667, 0.6673, 0.5594], ["Si", 0.8325, 0.9991, 0.559], ["Si", 0.6667, 0.167, 0.559], ["Si", 0.8339, 0.4998, 0.5586], ["Si", 0.9996, 0.8335, 0.5586], ["Si", 0.9999, 0.3329, 0.5587], ["C", 0.1667, 0.5, 0.5448], ["C", 0.3333, 0.8333, 0.5448], ["C", 0.1667, 1.0, 0.5448], ["C", 0.3333, 0.3333, 0.5448], ["C", 0.5, 0.6667, 0.5448], ["C", 0.5, 0.1667, 0.5448], ["C", 0.6667, 0.5, 0.5448], ["C", 0.8333, 0.8333, 0.5448], ["C", 0.6667, 1.0, 0.5448], ["C", 0.8333, 0.3333, 0.5448], ["C", 0.0, 0.6667, 0.5448], ["C", 0.0, 0.1667, 0.5448], ["Si", 0.1667, 0.5, 0.5022], ["Si", 0.3333, 0.8333, 0.5022], ["Si", 0.1667, 1.0, 0.5022], ["Si", 0.3333, 0.3333, 0.5022], ["Si", 0.5, 0.6667, 0.5022], ["Si", 0.5, 0.1667, 0.5022], ["Si", 0.6667, 0.5, 0.5022], ["Si", 0.8333, 0.8333, 0.5022], ["Si", 0.6667, 1.0, 0.5022], ["Si", 0.8333, 0.3333, 0.5022], ["Si", 0.0, 0.6667, 0.5022], ["Si", 0.0, 0.1667, 0.5022], ["C", 0.1667, 0.6667, 0.4881], ["C", 0.3333, 0.0, 0.4881], ["C", 0.1667, 0.1667, 0.4881], ["C", 0.3333, 0.5, 0.4881], ["C", 0.5, 0.8333, 0.4881], ["C", 0.5, 0.3333, 0.4881], ["C", 0.6667, 0.6667, 0.4881], ["C", 0.8333, 0.0, 0.4881], ["C", 0.6667, 0.1667, 0.4881], ["C", 0.8333, 0.5, 0.4881], ["C", 0.0, 0.8333, 0.4881], ["C", 0.0, 0.3333, 0.4881], ["Si", 0.1667, 0.6667, 0.4457], ["Si", 0.3333, 0.0, 0.4457], ["Si", 0.1667, 0.1667, 0.4457], ["Si", 0.3333, 0.5, 0.4457], ["Si", 0.5, 0.8333, 0.4457], ["Si", 0.5, 0.3333, 0.4457], ["Si", 0.6667, 0.6667, 0.4457], ["Si", 0.8333, 0.0, 0.4457], ["Si", 0.6667, 0.1667, 0.4457], ["Si", 0.8333, 0.5, 0.4457], ["Si", 0.0, 0.8333, 0.4457], ["Si", 0.0, 0.3333, 0.4457], ["C", 1.0, 0.5, 0.4317], ["C", 0.1667, 0.8333, 0.4317], ["C", 0.0, 0.0, 0.4317], ["C", 0.1667, 0.3333, 0.4317], ["C", 0.3333, 0.6667, 0.4317], ["C", 0.3333, 0.1667, 0.4317], ["C", 0.5, 0.5, 0.4317], ["C", 0.6667, 0.8333, 0.4317], ["C", 0.5, 1.0, 0.4317], ["C", 0.6667, 0.3333, 0.4317], ["C", 0.8333, 0.6667, 0.4317], ["C", 0.8333, 0.1667, 0.4317], ["Si", 1.0, 0.5, 0.3892], ["Si", 0.1667, 0.8333, 0.3892], ["Si", 0.0, 0.0, 0.3892], ["Si", 0.1667, 0.3333, 0.3892], ["Si", 0.3333, 0.6667, 0.3892], ["Si", 0.3333, 0.1667, 0.3892], ["Si", 0.5, 0.5, 0.3892], ["Si", 0.6667, 0.8333, 0.3892], ["Si", 0.5, 1.0, 0.3892], ["Si", 0.6667, 0.3333, 0.3892], ["Si", 0.8333, 0.6667, 0.3892], ["Si", 0.8333, 0.1667, 0.3892], ["C", 0.1667, 0.6667, 0.375], ["C", 0.3333, 0.0, 0.375], ["C", 0.1667, 0.1667, 0.375], ["C", 0.3333, 0.5, 0.375], ["C", 0.5, 0.8333, 0.375], ["C", 0.5, 0.3333, 0.375], ["C", 0.6667, 0.6667, 0.375], ["C", 0.8333, 0.0, 0.375], ["C", 0.6667, 0.1667, 0.375], ["C", 0.8333, 0.5, 0.375], ["C", 0.0, 0.8333, 0.375], ["C", 0.0, 0.3333, 0.375], ["H", 0.1667, 0.6667, 0.351], ["H", 0.3333, 0.0, 0.351], ["H", 0.1667, 0.1667, 0.351], ["H", 0.3333, 0.5, 0.351], ["H", 0.5, 0.8333, 0.351], ["H", 0.5, 0.3333, 0.351], ["H", 0.6667, 0.6667, 0.351], ["H", 0.8333, 0.0, 0.351], ["H", 0.6667, 0.1667, 0.351], ["H", 0.8333, 0.5, 0.351], ["H", 0.0, 0.8333, 0.351], ["H", 0.0, 0.3333, 0.351], ["Si", 0.0027, 0.5029, 0.9989], ["Si", 0.1661, 0.8338, 0.0006], ["Si", 0.995, 0.0048, 0.0003], ["Si", 0.1651, 0.333, 0.0012], ["Si", 0.3421, 0.6691, 0.9999], ["Si", 0.325, 0.1587, 0.0], ["Si", 0.4967, 0.496, 0.0007], ["Si", 0.6689, 0.8342, 0.0013], ["Si", 0.4993, 0.0045, 0.9994], ["Si", 0.6664, 0.3398, 0.9984], ["Si", 0.835, 0.6651, 0.9985], ["Si", 0.8272, 0.1658, 0.9991], ["C", 0.1713, 0.6682, 0.0134], ["C", 0.3316, 0.9984, 0.0146], ["C", 0.1636, 0.1666, 0.0147], ["C", 0.3324, 0.4988, 0.0145], ["C", 0.5032, 0.8379, 0.0139], ["C", 0.4946, 0.3291, 0.0134], ["C", 0.6662, 0.6637, 0.0131], ["C", 0.8307, 0.0013, 0.0151], ["C", 0.6653, 0.1715, 0.0133], ["C", 0.8356, 0.5021, 0.0139], ["C", 0.9974, 0.8354, 0.0128], ["C", 0.9978, 0.333, 0.0128], ["Si", 0.1679, 0.6669, 0.0561], ["Si", 0.3332, 0.9997, 0.0566], ["Si", 0.166, 0.1665, 0.0568], ["Si", 0.333, 0.4995, 0.0568], ["Si", 0.5004, 0.8346, 0.0563], ["Si", 0.4987, 0.3319, 0.0561], ["Si", 0.667, 0.6656, 0.0562], ["Si", 0.8328, 0.0004, 0.0568], ["Si", 0.6665, 0.1679, 0.0559], ["Si", 0.8338, 0.5003, 0.0561], ["Si", 0.9989, 0.8334, 0.056], ["Si", 0.999, 0.3331, 0.0559], ["C", 0.1667, 0.5, 0.0705], ["C", 0.3333, 0.8333, 0.0705], ["C", 0.1667, 1.0, 0.0705], ["C", 0.3333, 0.3333, 0.0705], ["C", 0.5, 0.6667, 0.0705], ["C", 0.5, 0.1667, 0.0705], ["C", 0.6667, 0.5, 0.0705], ["C", 0.8333, 0.8333, 0.0705], ["C", 0.6667, 1.0, 0.0705], ["C", 0.8333, 0.3333, 0.0705], ["C", 0.0, 0.6667, 0.0705], ["C", 0.0, 0.1667, 0.0705], ["Si", 0.1667, 0.5, 0.1131], ["Si", 0.3333, 0.8333, 0.1131], ["Si", 0.1667, 1.0, 0.1131], ["Si", 0.3333, 0.3333, 0.1131], ["Si", 0.5, 0.6667, 0.1131], ["Si", 0.5, 0.1667, 0.1131], ["Si", 0.6667, 0.5, 0.1131], ["Si", 0.8333, 0.8333, 0.1131], ["Si", 0.6667, 1.0, 0.1131], ["Si", 0.8333, 0.3333, 0.1131], ["Si", 0.0, 0.6667, 0.1131], ["Si", 0.0, 0.1667, 0.1131], ["C", 0.1667, 0.6667, 0.1272], ["C", 0.3333, 0.0, 0.1272], ["C", 0.1667, 0.1667, 0.1272], ["C", 0.3333, 0.5, 0.1272], ["C", 0.5, 0.8333, 0.1272], ["C", 0.5, 0.3333, 0.1272], ["C", 0.6667, 0.6667, 0.1272], ["C", 0.8333, 0.0, 0.1272], ["C", 0.6667, 0.1667, 0.1272], ["C", 0.8333, 0.5, 0.1272], ["C", 0.0, 0.8333, 0.1272], ["C", 0.0, 0.3333, 0.1272], ["Si", 0.1667, 0.6667, 0.1696], ["Si", 0.3333, 0.0, 0.1696], ["Si", 0.1667, 0.1667, 0.1696], ["Si", 0.3333, 0.5, 0.1696], ["Si", 0.5, 0.8333, 0.1696], ["Si", 0.5, 0.3333, 0.1696], ["Si", 0.6667, 0.6667, 0.1696], ["Si", 0.8333, 0.0, 0.1696], ["Si", 0.6667, 0.1667, 0.1696], ["Si", 0.8333, 0.5, 0.1696], ["Si", 0.0, 0.8333, 0.1696], ["Si", 0.0, 0.3333, 0.1696], ["C", 1.0, 0.5, 0.1836], ["C", 0.1667, 0.8333, 0.1836], ["C", 0.0, 0.0, 0.1836], ["C", 0.1667, 0.3333, 0.1836], ["C", 0.3333, 0.6667, 0.1836], ["C", 0.3333, 0.1667, 0.1836], ["C", 0.5, 0.5, 0.1836], ["C", 0.6667, 0.8333, 0.1836], ["C", 0.5, 1.0, 0.1836], ["C", 0.6667, 0.3333, 0.1836], ["C", 0.8333, 0.6667, 0.1836], ["C", 0.8333, 0.1667, 0.1836], ["Si", 1.0, 0.5, 0.2261], ["Si", 0.1667, 0.8333, 0.2261], ["Si", 0.0, 0.0, 0.2261], ["Si", 0.1667, 0.3333, 0.2261], ["Si", 0.3333, 0.6667, 0.2261], ["Si", 0.3333, 0.1667, 0.2261], ["Si", 0.5, 0.5, 0.2261], ["Si", 0.6667, 0.8333, 0.2261], ["Si", 0.5, 1.0, 0.2261], ["Si", 0.6667, 0.3333, 0.2261], ["Si", 0.8333, 0.6667, 0.2261], ["Si", 0.8333, 0.1667, 0.2261], ["C", 0.1667, 0.6667, 0.2403], ["C", 0.3333, 0.0, 0.2403], ["C", 0.1667, 0.1667, 0.2403], ["C", 0.3333, 0.5, 0.2403], ["C", 0.5, 0.8333, 0.2403], ["C", 0.5, 0.3333, 0.2403], ["C", 0.6667, 0.6667, 0.2403], ["C", 0.8333, 0.0, 0.2403], ["C", 0.6667, 0.1667, 0.2403], ["C", 0.8333, 0.5, 0.2403], ["C", 0.0, 0.8333, 0.2403], ["C", 0.0, 0.3333, 0.2403], ["H", 0.1667, 0.6667, 0.2643], ["H", 0.3333, 0.0, 0.2643], ["H", 0.1667, 0.1667, 0.2643], ["H", 0.3333, 0.5, 0.2643], ["H", 0.5, 0.8333, 0.2643], ["H", 0.5, 0.3333, 0.2643], ["H", 0.6667, 0.6667, 0.2643], ["H", 0.8333, 0.0, 0.2643], ["H", 0.6667, 0.1667, 0.2643], ["H", 0.8333, 0.5, 0.2643], ["H", 0.0, 0.8333, 0.2643], ["H", 0.0, 0.3333, 0.2643], ["O", 0.3678, 0.5975, 0.9144], ["Al", 0.0123, 0.5636, 0.7945], ["O", 0.3383, 0.8875, 0.777], ["O", 0.8261, 0.4618, 0.8007], ["O", 0.3659, 0.1652, 0.6523], ["O", 0.764, 0.68, 0.8127], ["Ta", 0.8171, 0.7957, 0.7778], ["O", 0.6867, 0.8377, 0.9643], ["O", 0.903, 0.0566, 0.9065], ["O", 0.4636, 0.9987, 0.8544], ["O", 0.5595, 0.3698, 0.8051], ["O", 0.1669, 0.6227, 0.8677], ["Al", 0.4164, 0.2513, 0.9014], ["Al", 0.8307, 0.1507, 0.8824], ["Al", 0.9804, 0.947, 0.8899], ["O", 0.5161, 0.8262, 0.8118], ["O", 0.3005, 0.3046, 0.9192], ["O", 0.7191, 0.2047, 0.9053], ["Al", 0.9693, 0.1536, 0.683], ["Al", 0.159, 0.1614, 0.9436], ["O", 0.904, 0.521, 0.7068], ["Al", 0.6398, 0.6909, 0.8776], ["O", 0.701, 0.3575, 0.6526], ["Al", 0.5698, 0.9104, 0.8453], ["O", 0.0872, 0.3276, 0.7583], ["O", 0.8976, 0.5467, 0.907], ["Al", 0.4267, 0.5864, 0.7325], ["Al", 0.4666, 0.8222, 0.7759], ["Al", 0.1621, 0.4677, 0.6752], ["O", 0.4325, 0.4326, 0.7471], ["Al", 0.6051, 0.1306, 0.7356], ["O", 0.676, 0.3377, 0.8554], ["Al", 0.7002, 0.9016, 0.732], ["O", 0.8201, 0.8218, 0.8687], ["O", 0.0137, 0.5196, 0.9628], ["O", 0.068, 0.8736, 0.8658], ["O", 0.5654, 0.7338, 0.7099], ["O", 0.8935, 0.6145, 0.8511], ["O", 0.3182, 0.643, 0.652], ["Al", 0.428, 0.0827, 0.6773], ["O", 0.6207, 0.1592, 0.806], ["O", 0.3166, 0.0334, 0.7078], ["O", 0.3156, 0.5354, 0.6997], ["O", 0.0302, 0.566, 0.7545], ["Al", 0.5684, 0.0708, 0.9276], ["O", 0.3186, 0.3802, 0.8034], ["O", 0.7875, 0.0224, 0.7006], ["O", 0.8621, 0.6614, 0.6521], ["O", 0.3345, 0.11, 0.8076], ["O", 0.638, 0.6635, 0.9175], ["Al", 0.1026, 0.4478, 0.85], ["Al", 0.2338, 0.9486, 0.9316], ["O", 0.1517, 0.828, 0.9639], ["Al", 0.7486, 0.3791, 0.8937], ["O", 0.2841, 0.1254, 0.964], ["O", 0.3463, 0.6245, 0.764], ["Al", 0.2209, 0.4579, 0.7834], ["Al", 0.0028, 0.6489, 0.9409], ["Ta", 0.1943, 0.9198, 0.7894], ["O", 0.4888, 0.0118, 0.9633], ["O", 0.1395, 0.3158, 0.6531], ["Al", 0.975, 0.681, 0.7315], ["Al", 0.1495, 0.9933, 0.7201], ["O", 0.6373, 0.7692, 0.7641], ["Al", 0.8066, 0.0044, 0.9428], ["O", 0.8382, 0.6538, 0.9601], ["Al", 0.3325, 0.6282, 0.8782], ["O", 0.5133, 0.7539, 0.8693], ["Al", 0.7213, 0.5029, 0.8314], ["Al", 0.8569, 0.4973, 0.669], ["O", 0.0142, 0.5007, 0.6521], ["Al", 0.6949, 0.3088, 0.7818], ["Al", 0.4775, 0.659, 0.6737], ["O", 0.5802, 0.9607, 0.7472], ["O", 0.8259, 0.6678, 0.7517], ["Ta", 0.4007, 0.2889, 0.7744], ["O", 0.9855, 0.0336, 0.9633], ["O", 0.8311, 0.15, 0.6523], ["O", 0.4953, 0.494, 0.9625], ["O", 0.0114, 0.8208, 0.7028], ["O", 0.5958, 0.1198, 0.6965], ["O", 0.1221, 0.0184, 0.9169], ["O", 0.5979, 0.3906, 0.9091], ["Al", 0.0521, 0.1532, 0.7483], ["O", 0.3815, 0.6606, 0.9644], ["O", 0.5783, 0.5376, 0.8531], ["Al", 0.3969, 0.4082, 0.8426], ["O", 0.2083, 0.1343, 0.7601], ["O", 0.8095, 0.1467, 0.9628], ["O", 0.4997, 0.9961, 0.6511], ["O", 0.0113, 0.3364, 0.6998], ["O", 0.5058, 0.5326, 0.6534], ["O", 0.9611, 0.3193, 0.8694], ["Al", 0.6654, 0.0236, 0.6726], ["Al", 0.5347, 0.7461, 0.936], ["O", 0.18, 0.3304, 0.9635], ["O", 0.0951, 0.7403, 0.8086], ["O", 0.6301, 0.8389, 0.6536], ["O", 0.0989, 0.8628, 0.7515], ["O", 0.4084, 0.0821, 0.9139], ["O", 0.108, 0.4805, 0.8101], ["O", 0.2774, 0.464, 0.8572], ["O", 0.0765, 0.1143, 0.7101], ["O", 0.8831, 0.987, 0.7547], ["O", 0.613, 0.93, 0.9221], ["Al", 0.0074, 0.8365, 0.6649], ["O", 0.5308, 0.2283, 0.7559], ["Al", 0.9243, 0.7912, 0.8384], ["Al", 0.331, 0.4632, 0.9415], ["Al", 0.0409, 0.6872, 0.8791], ["O", 0.742, 0.037, 0.8537], ["O", 0.3894, 0.2514, 0.8609], ["O", 0.1632, 0.8453, 0.6505], ["Ta", 0.5058, 0.1677, 0.8363], ["Al", 0.6572, 0.5148, 0.941], ["O", 0.9934, 0.9137, 0.805], ["Al", 0.9529, 0.3999, 0.7318], ["O", 0.6638, 0.3689, 0.9629], ["O", 0.782, 0.2751, 0.7491], ["O", 0.9862, 0.9855, 0.6529], ["O", 0.1348, 0.7715, 0.9133]]}, "definitions": "The barrier for holes is the channel's valence edge less the insulator's, and that for electrons is the insulator's conduction edge less the channel's. By our own rule, the glass's valence edge passes over one filled level for every 20 anions, which in oxides usually puts it 0.2 to 0.7 eV under the highest, and with nitrogen can put it further. Its conduction edge passes over up to as many empty levels that are spread over fewer than ten atoms.", "run_times": ["r²SCAN and HSE06 on the channel's crystal (8 atoms): 8 s on 16 vCPUs (Intel Xeon).", "melt, quench and vibrations of the glass with PET-MAD, 6 runs (120 atoms): 1,662 to 2,682 s each on 4 vCPUs (AMD EPYC).", "r²SCAN relaxation of the glass in the DFT code, 6 runs (120 atoms): 97 to 299 s each on 16 vCPUs (AMD EPYC, Intel Xeon).", "levels of the glass in the DFT code, once with HSE06 and twice with dielectric-dependent PBE0, 6 runs (120 atoms): 149 to 371 s each on 16 vCPUs (AMD EPYC, Intel Xeon).", "melt and quench of the insulator on the channel with PET-MAD, 10 runs (289 atoms): 625 to 1,471 s each on 16 vCPUs (AMD EPYC, Intel Xeon).", "r²SCAN relaxation of the stack in the DFT code, 10 runs (385 atoms): 147 to 243 s each on 16 vCPUs (AMD EPYC)."]}